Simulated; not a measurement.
{"formula": "MgCr2O4", "space_group": "Cmcm", "property": "altermagnetism and spin splitting", "method": {"name": "r²SCAN+U (U = 1 eV on Cr)", "program": "dft", "known_error": "Its classing of a given order agreed with a second analysis for all 137 antiferromagnets in our tests, so it is as sure as the calculated order and structure."}, "notes": ["In the calculated order, spins are opposed in all of the Cr–Cr pairs at 2.84 Å and in none at 2.89 Å. The real crystal's pattern can be another.", "The remaining notes are on the crystal's structure and ground state.", "A real form can lie above another if it is made at high pressure or temperature. DFT can also misrank two forms, as r²SCAN puts rutile above anatase, and hcp Co above bcc.", "In our tests on oxides, the gap in r²SCAN with a U missed measured ones by 0.5 eV on average, and was about as often too wide as too narrow.", "r²SCAN+U can choose the wrong magnetic order, or give one to a crystal that really has none."], "caution": "The crystal's structure or ground state is in some doubt; see the notes after the results.", "values": {"is_altermagnet": false, "largest_spin_moment_within_a_sphere_μB": 2.38, "best_other_order_less_best_altermagnet_meV_per_magnetic_atom": -57}, "measured": ["Measured on MgCr2O4 (I41/amd): ordered moment 1.94 μB (for Cr, neutron diffraction).", "Measured on MgCr2O4 (phase not stated): ordered moment 2.63 μB (for Cr, 4.2 K).", "Measured on MgCr2O4 (I41/amd): ordered moment 1.63 μB (for Cr, neutron powder diffraction)."], "structure": {"cell": {"a": 2.839, "b": 9.535, "c": 9.691}, "sites": [["Mg", "4c", 0, 0.1121, 0.25], ["Cr", "8f", 0, 0.367, 0.0719], ["O", "4a", 0, 0, 0], ["O", "4c", 0, 0.4617, 0.25], ["O", "8f", 0, 0.2718, 0.6142]], "relaxed_in": "r²SCAN+U (U = 1 eV on Cr)", "starting_structure": "a calculated one from the Materials Project"}, "ground_state": {"method": "r²SCAN+U", "program": "dft", "energy_above_hull_meV_per_atom": 97, "magnetic_order": "antiferromagnetic"}, "notes_on_the_results": {"notes": ["It isn't an altermagnet, since a translation takes one spin's atoms to the other's, which makes the two spins' bands the same at every k-point. Of the orders that were searched, the best altermagnet lies 57 meV per Cr higher. That compares the best order of each sort on the structure and k-points of the search's rougher runs, and so leaves out what each gains by relaxing.", "The remaining notes are on the crystal's structure and ground state.", "The crystal lies 97 meV per atom above another structure of this formula, a measured one (COD 1543900) in space group Fd-3m.", "In rougher runs, whose k-points may differ, another magnetic order has nearly the lowest one's energy, and a gap in r²SCAN+U that is about 0.4 eV narrower."]}}